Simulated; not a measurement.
{"formula": "Sr2PN3", "space_group": "Cmce", "property": "band gap under pressure", "method": {"name": "r²SCAN, from cells of slightly less and more volume with the shape and atoms relaxed, at 0 K", "program": "dft", "known_error": "In our tests of r²SCAN on nine mostly stiff crystals without moments, the gap's dE/d ln V was on average 1.0 eV from the measured one and its dE/dP 7 meV per GPa, though a soft crystal's error per GPa can be many times that."}, "notes": ["The remaining notes are on the crystal's structure and ground state.", "The gap in r²SCAN is typically 20 to 30% too narrow, by our tests."], "structure": {"cell": {"a": 5.357, "b": 10.848, "c": 11.929}, "sites": [["Sr", "8f", 0, 0.0568, 0.1425], ["Sr", "8f", 0, 0.1395, 0.5755], ["P", "8f", 0, 0.2424, 0.3317], ["N", "8e", 0.25, 0.2801, 0.25], ["N", "8f", 0, 0.0947, 0.3591], ["N", "8f", 0, 0.165, 0.9387]], "relaxed_in": "r²SCAN", "starting_structure": "a calculated one from the Alexandria database"}, "values": {"gap_slope_with_pressure_meV_per_GPa": 21.4, "gap_slope_with_log_volume_eV": -2.36, "least_direct_gap_slope_with_log_volume_eV": -2.7, "hydrostatic_bulk_modulus_GPa": 110}, "ground_state": {"method": "r²SCAN", "program": "dft", "energy_above_hull_meV_per_atom": 0, "band_gap_eV": 2.65, "magnetic_order": "none"}, "notes_on_the_results": {"notes": ["With 2% less and more volume (steps of 0.02 in ln V), and the shape and atoms relaxed, the pressure changes by +2.31 and −2.10 GPa, which is a bulk modulus of 110 GPa. Each 1% of volume changes a by 0.26%, b by 0.43% and c by 0.30%.", "The r²SCAN gap changes by +48 meV when squeezed and by −47 meV when stretched, so dE/d ln V is −2.36 eV and dE/dP is 21.4 meV per GPa.", "The least direct gap changes by +55 meV when squeezed and by −53 meV when stretched, so its dE/d ln V is −2.70 eV and its dE/dP is 24.5 meV per GPa."]}, "run_times": {"this_property": ["r²SCAN relaxation in a fixed cell, 6 runs (24 atoms, 144 k-points): from 19 s (1 step) to 37 s (6 steps) on 16 vCPUs (AMD EPYC), summing to 2.5 min.", "r²SCAN single point with band energies, 3 runs (24 atoms, 30 k-points, bands at 54 k-points): 13 to 16 s each on 16 vCPUs (AMD EPYC), summing to 44 s.", "Together these used 51 vCPU-minutes."]}}